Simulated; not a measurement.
{"formula": "Sc6Mg5Sb", "space_group": "Cmmm", "property": "Bader charges", "method": {"name": "r²SCAN, with Bader's analysis of the density", "program": "our DFT code", "known_error": "In our tests on over 100 crystals, our DFT code's and VASP's mean charges of an element differed by 0.01 e in the median, and by about 0.3 e at most, in perchlorates, where our DFT code's match a calculation with all the electrons."}, "notes": ["Sites are numbered by element in the order of the structure's list, and are given only where an element's atoms differ by 0.05 e or more.", "A Bader charge is not an oxidation state: in a salt it's usually smaller, and in an alloy it also counts how the atoms share the space.", "Our own script averages the atoms' charges, and gives any maximum of the density on a bond between two like atoms of a non-metal or metalloid to those atoms.", "Electrons between the atoms, as in an electride, count as an atom's unless the density has a maximum there.", "The values leave out spin–orbit coupling."], "caution": "Some of these results are doubtful; see the notes after them.", "structure": {"cell": {"a": 5.134, "b": 15.43, "c": 6.905}, "sites": [["Sc", "4k", 0, 0, 0.2538], ["Sc", "8n", 0, 0.3344, 0.2476], ["Mg", "2b", 0.5, 0, 0], ["Mg", "4i", 0, 0.1654, 0], ["Mg", "4j", 0, 0.1746, 0.5], ["Sb", "2c", 0.5, 0, 0.5]], "relaxed_in": "r²SCAN", "starting_structure": "a calculated one from the Alexandria database"}, "values": {"mean_charges_e": {"Sc": 0.95, "Mg": null, "Sb": -2.45}, "charges_of_unlike_sites_e": {"Sc1": 0.99, "Sc2": 0.93}, "mean_basin_volumes_Å3": {"Sc": 17.4, "Mg": 24.3, "Sb": 43.1}, "electrons_outside_the_atoms_per_formula_unit": null}, "ground_state": {"method": "r²SCAN", "program": "our DFT code", "energy_above_hull_meV_per_atom": 44, "magnetic_order": "antiferromagnetic"}, "notes_on_the_results": {"notes": ["The density has maxima away from the nuclei, whose 0.53 electrons per formula unit belong to no atom.", "Some are so faint that a small change of the density could remove them. Mg has −0.54 e with them and about −0.65 without, so its charge is not settled.", "The remaining notes are on the crystal's structure and ground state.", "DFT often gives a metal weak moments that the real one lacks, so this one's may not be real.", "In its magnetic order, a distortion strains the crystal by up to 1.4% and shifts atoms by up to 0.02 Å, which is averaged out in the structure that is given."]}, "run_times": {"this_property": ["Our DFT code, r²SCAN single point with Bader charges (24 atoms, 192 k-points, spin-polarised): 3.5 min on 16 vCPUs (AMD EPYC)."]}}